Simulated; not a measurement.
{"formula": "EuOs4Sb12", "space_group": "Im-3", "property": "a calculation that gave no result", "of": "relaxed structure and ground state", "method": {"name": "AM05", "program": "VASP 6.6.1", "in_general": "The crystal is relaxed with density functional theory in VASP, a plane-wave PAW code, using AM05, a GGA functional, with spin. DFT starts from a learned potential's guess (PET-MAD or PET-OMat) where that lies near the starting structure, and from the starting structure too where the guess goes far. A few collinear magnetic orders are tried wherever a moment survives, and the relaxation keeps the starting symmetry unless such an order lowers it. All this is at 0 K, for perfectly ordered crystals, without zero-point energy, spin–orbit coupling, a Hubbard U or long-range dispersion forces. VASP gives the energies, forces and stresses, and our own optimiser moves the atoms and the cell, with the stress corrected for the finite cutoff."}, "notes": ["Its times may leave out other runs that it had begun."], "structure": {"relaxed_in": null, "starting_structure": "a calculated one from the Materials Project", "before_relaxation": {"space_group": "Im-3", "cell": {"a": 9.659}, "sites": [["Eu", "2a", 0, 0, 0], ["Os", "8c", 0.25, 0.25, 0.25], ["Sb", "24g", 0, 0.1569, 0.3396]]}}, "notes_on_the_results": {"notes": ["The electrons did not reach self-consistency."]}, "run_times": {"this_calculation": ["VASP, AM05 single point, 8 runs (spin-polarised): from 2.8 min (17 atoms, 3×3×3 k-mesh, light settings) to 5.9 h (68 atoms, 16 k-points, light settings) on 32 vCPUs, summing to 8.5 h.", "The learned potential PET-OMat, finite-difference Hessian to precondition DFT's relaxation (17 atoms): 8 s on 4 vCPUs (Intel Xeon).", "VASP, AM05 relaxation (17 atoms, 4×4×4 k-mesh, spin-polarised, 3 steps): 12 min on 32 vCPUs (Intel Xeon).", "VASP, AM05 single point with band energies, with its SCF unconverged, 2 runs (17 atoms, 108 k-points, spin-polarised): 16 to 62 min each on 32 vCPUs.", "VASP, check of an input that wasn't run, unfinished: 1 s on 32 vCPUs (AMD EPYC).", "Together these used 321 vCPU-hours."]}}